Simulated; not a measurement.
{"material": "amorphous SiO₂/largely crystalline HfO₂ with an oxide layer of 75% Ga and 25% Mo", "family": "dipole layers between amorphous silica and largely crystalline hafnia", "design": {"dopant": "Mo", "codopant": "Ga", "share": 75}, "added_cations_1e14_per_cm2": {"Ga": 5.44, "Mo": 1.81}, "method": "Learned potentials made this structure. NEP89 quenched the two films, and PET-MAD relaxed them, and then, with every mass set to 25 u, melted the middle of the stack at 5000 K, held it at 3200 K for 4.5 ps, cooled it to 1400 K in 9 ps and then to 100 K, and relaxed it. r²SCAN at 500 eV (PAW, Γ point, dipole correction) then relaxed it for up to 12 steps, towards 0.12 eV/Å. Atoms tagged 0 stayed where the potentials put them, and those tagged 2 moved as one body. The undoped stacks' and crystalline oxides' values were calculated beforehand in the DFT code, with the same PAW files. A threshold shift is the vacuum step of a blank, which is the same stack with a layer of HfO₂, less this stack's.", "check_against_measurements": "This method missed its check: for six elements, differences between mean shifts were 0.32 V off, where 0.25 was allowed and predicting no change gives 0.44. That supports a large change's direction, and not its size. The other quantities are unchecked. No measured shift was compared for Ga. No measured shift was compared for Mo.", "limits": "There is no silicon channel, gate metal or fixed charge, and the layer was put at the interface by hand. The potentials have no explicit long-range electrostatics. PET-MAD's energies favour large dipoles more than r²SCAN's do, so it probably exaggerates differences between layers. The slab's free faces can set its gap. The melt's height is fixed by an assumed volume for each oxide, which the added thickness mostly repeats.", "note": "This is one small glass. Its step scatters from glass to glass by 0.6 to 1.2 V, depending on the layer, so only the mean of many is a prediction. A state's shares are as the DFT code divides it among the atoms, and another division would give other shares.", "zero_of_the_shifts": "The blank only adds HfO₂ to HfO₂, which should shift nothing, yet its vacuum step lies 0.26 ± 0.05 V from that of the stack with no layer, for an unknown cause. So the zero of these shifts is unsure by about that much, and those from the blank were mostly more negative than the measured ones.", "threshold_shift_of_all_cells_V": {"mean": 0.204, "standard_error": 0.068, "cells": 126, "mean_from_the_stack_with_no_layer": 0.467}, "r2SCAN": {"vacuum_step_hafnia_less_silica_eV": -0.259, "slab_gap_eV": 1.827, "highest_filled_state_shares": {"O": 0.95, "Si": 0.0, "Hf": 0.05, "Ga": 0.0, "Mo": 0.0}, "lowest_empty_state_shares": {"O": 0.4, "Si": 0.0, "Hf": 0.01, "Ga": 0.02, "Mo": 0.57}, "threshold_shift_V": -1.031, "largest_force_left_eV_per_angstrom": 0.072, "dopants": {"Ga": {"effective_coordination_number": 3.82, "oxygen_bond_angstrom": 1.842, "share_of_its_oxygens_on_Si": 0.26, "share_of_its_oxygens_on_Hf": 0.47}, "Mo": {"effective_coordination_number": 3.85, "oxygen_bond_angstrom": 1.772, "share_of_its_oxygens_on_Si": 0.12, "share_of_its_oxygens_on_Hf": 0.25}}, "Si_O_Si_bridges": 45, "oxygens_on_one_Si": 6, "O_O_bonds": 0}, "structure_from_the_learned_potentials": {"cell_angstrom": [10.5, 10.5, 29.0], "elements": "O O O Si O Si Si Si Si O O O Si O O Si O O Si O Si O O Si O Si O Si O Si O O O O O Si O O Si O Si O O O O O O Si O O O O O O O Si O Si Si Si Si O Si O O O O O Si O O O O Hf O Hf Hf O O O O O O O O O Hf Hf O O O Hf O Hf O O O O Hf O Hf O O O Hf O Hf Hf O O O O Hf Hf Hf O Hf Hf O Hf O O O Hf Hf Hf O O O Hf O Hf O O O O O O O O Hf O O O O O O O Ga Ga O Ga Mo O Ga Ga O O O O O O O O Ga O Mo", "tags": "10100111100101111100001100001000111111010101001000010001111010110101010022122122122221112121112222212211211121221221111211112212122111212111122211111111111111111111111", "positions_angstrom": [[2.917, 5.269, 10.114], [8.64, 5.703, 7.586], [1.774, 9.654, 9.096], [5.654, 4.928, 6.776], [6.681, 10.021, 8.885], [5.459, 0.511, 8.9], [0.088, 4.243, 11.744], [3.763, 6.403, 10.849], [1.621, 4.808, 9.283], [6.353, 4.644, 8.222], [8.553, 8.902, 7.467], [2.124, 1.679, 12.668], [1.719, 0.686, 8.567], [7.892, 0.541, 11.474], [7.821, 4.668, 12.919], [9.253, 10.134, 11.541], [4.267, 9.864, 8.848], [0.279, 0.089, 11.776], [2.967, 1.622, 5.997], [2.766, 3.223, 5.686], [8.082, 9.222, 8.965], [2.188, 3.916, 8.055], [7.42, 7.839, 9.536], [1.771, 0.724, 11.469], [8.873, 7.211, 5.438], [7.969, 4.474, 8.432], [9.904, 9.843, 5.426], [2.728, 4.519, 6.64], [9.53, 3.002, 12.041], [0.227, 0.651, 5.967], [0.451, 7.987, 6.808], [4.494, 1.259, 5.504], [6.87, 2.454, 12.646], [9.258, 9.584, 10.009], [8.071, 4.684, 10.068], [3.073, 8.729, 9.089], [1.707, 1.455, 9.996], [7.326, 6.81, 11.791], [8.563, 2.838, 6.044], [3.081, 10.204, 11.497], [8.208, 5.837, 6.015], [5.588, 1.326, 10.339], [2.876, 1.287, 7.592], [5.255, 0.573, 12.752], [8.455, 3.114, 7.658], [5.592, 3.574, 5.91], [1.121, 4.353, 12.952], [9.53, 8.482, 6.254], [0.432, 0.506, 7.583], [6.58, 5.996, 5.968], [1.726, 0.815, 5.305], [3.176, 7.885, 10.476], [4.114, 5.325, 6.901], [0.811, 6.047, 8.594], [7.326, 1.817, 5.629], [8.206, 5.475, 11.544], [9.567, 9.743, 15.639], [4.416, 9.636, 12.216], [6.376, 7.556, 10.718], [1.43, 6.865, 7.342], [6.456, 1.222, 11.71], [1.761, 5.754, 6.191], [8.314, 3.135, 13.148], [0.668, 3.968, 10.258], [8.563, 4.352, 5.359], [5.265, 6.501, 10.224], [5.712, 1.647, 7.743], [5.619, 8.894, 11.376], [5.797, 2.002, 6.172], [9.808, 5.685, 11.663], [2.737, 7.598, 7.972], [9.898, 2.016, 5.663], [8.252, 3.05, 21.881], [9.726, 10.049, 23.266], [4.554, 8.624, 16.345], [9.728, 3.05, 23.266], [1.889, 8.299, 22.163], [6.199, 6.291, 17.46], [0.522, 4.798, 23.634], [3.002, 6.549, 21.878], [1.766, 6.552, 17.756], [5.723, 6.551, 21.684], [8.581, 1.301, 23.694], [3.33, 4.8, 23.692], [8.25, 6.553, 21.882], [2.331, 3.008, 18.299], [7.731, 3.019, 19.282], [3.011, 4.859, 18.34], [0.521, 8.3, 23.636], [4.107, 8.79, 13.529], [5.722, 10.05, 21.685], [6.384, 1.268, 16.916], [5.798, 2.536, 15.377], [0.499, 6.673, 19.596], [0.475, 3.049, 21.678], [5.77, 1.299, 23.641], [3.004, 3.05, 21.878], [8.581, 8.302, 23.695], [4.476, 3.048, 23.268], [1.46, 8.356, 19.996], [7.139, 1.301, 22.17], [3.328, 1.3, 23.691], [8.031, 4.437, 16.383], [4.549, 8.004, 19.286], [7.141, 4.8, 22.168], [8.891, 2.614, 14.555], [4.369, 9.54, 18.177], [7.936, 10.007, 19.467], [0.473, 10.048, 21.679], [7.181, 4.835, 20.002], [0.473, 6.55, 21.679], [8.582, 4.802, 23.694], [5.926, 6.542, 19.554], [7.137, 8.301, 22.171], [1.891, 4.798, 22.163], [2.367, 10.065, 17.907], [2.418, 1.456, 17.018], [0.695, 10.222, 19.387], [9.706, 1.212, 19.91], [4.473, 10.049, 23.269], [7.196, 8.24, 20.067], [1.214, 2.305, 15.479], [1.405, 4.863, 19.894], [9.807, 2.769, 16.416], [1.89, 1.3, 22.162], [9.726, 6.55, 23.266], [4.413, 5.244, 19.54], [5.77, 4.799, 23.638], [0.485, 1.417, 17.718], [4.474, 6.548, 23.268], [5.725, 3.049, 21.684], [5.963, 4.399, 16.421], [4.434, 1.055, 17.592], [8.25, 1.677, 17.426], [3.328, 8.3, 23.69], [7.086, 1.294, 20.047], [0.521, 1.3, 23.634], [1.853, 1.252, 20.105], [3.637, 3.443, 13.922], [6.46, 9.971, 17.996], [0.574, 2.736, 19.544], [3.001, 10.05, 21.879], [8.25, 10.051, 21.882], [5.769, 8.3, 23.643], [9.588, 9.281, 18.746], [5.393, 5.834, 14.896], [10.08, 6.898, 15.667], [9.526, 3.641, 18.555], [9.264, 5.506, 17.116], [3.392, 9.356, 15.06], [0.265, 4.596, 16.499], [1.776, 2.966, 13.875], [8.236, 9.403, 14.679], [9.391, 6.526, 18.559], [3.901, 5.296, 13.954], [5.813, 7.3, 15.963], [3.817, 6.161, 12.41], [7.037, 0.137, 15.098], [2.291, 5.83, 14.86], [7.406, 7.915, 15.242], [8.846, 9.263, 12.894], [3.983, 4.503, 16.712], [1.844, 8.421, 15.525], [3.429, 0.694, 15.144], [4.569, 1.858, 14.181], [6.196, 3.094, 17.968], [1.286, 6.767, 15.954]]}, "structure_after_r2SCAN": {"cell_angstrom": [10.5, 10.5, 29.0], "elements": "O O O Si O Si Si Si Si O O O Si O O Si O O Si O Si O O Si O Si O Si O Si O O O O O Si O O Si O Si O O O O O O Si O O O O O O O Si O Si Si Si Si O Si O O O O O Si O O O O Hf O Hf Hf O O O O O O O O O Hf Hf O O O Hf O Hf O O O O Hf O Hf O O O Hf O Hf Hf O O O O Hf Hf Hf O Hf Hf O Hf O O O Hf Hf Hf O O O Hf O Hf O O O O O O O O Hf O O O O O O O Ga Ga O Ga Mo O Ga Ga O O O O O O O O Ga O Mo", "tags": "10100111100101111100001100001000111111010101001000010001111010110101010022122122122221112121112222212211211121221221111211112212122111212111122211111111111111111111111", "positions_angstrom": [[2.912, 5.273, 10.11], [8.64, 5.703, 7.586], [1.775, 9.66, 9.103], [5.654, 4.928, 6.776], [6.681, 10.021, 8.885], [5.455, 0.506, 8.887], [0.075, 4.267, 11.699], [3.798, 6.411, 10.789], [1.624, 4.811, 9.277], [6.353, 4.644, 8.222], [8.553, 8.902, 7.467], [2.202, 1.731, 12.599], [1.719, 0.686, 8.567], [7.94, 0.576, 11.405], [7.845, 4.661, 12.923], [9.305, 10.17, 11.48], [4.267, 9.856, 8.82], [0.325, 0.13, 11.733], [2.967, 1.622, 5.997], [2.766, 3.223, 5.686], [8.082, 9.222, 8.965], [2.188, 3.916, 8.055], [7.475, 7.837, 9.552], [1.819, 0.756, 11.436], [8.873, 7.211, 5.438], [7.969, 4.474, 8.432], [9.904, 9.843, 5.426], [2.728, 4.519, 6.64], [9.529, 3.02, 11.971], [0.227, 0.651, 5.967], [0.451, 7.987, 6.808], [4.494, 1.259, 5.504], [6.892, 2.462, 12.591], [9.293, 9.607, 9.958], [8.054, 4.66, 10.063], [3.071, 8.729, 9.09], [1.733, 1.484, 9.967], [7.244, 6.756, 11.768], [8.563, 2.838, 6.044], [3.122, 10.228, 11.448], [8.208, 5.837, 6.015], [5.6, 1.342, 10.305], [2.876, 1.287, 7.592], [5.317, 0.561, 12.692], [8.455, 3.114, 7.658], [5.592, 3.574, 5.91], [1.127, 4.395, 12.88], [9.53, 8.482, 6.254], [0.432, 0.506, 7.583], [6.58, 5.996, 5.968], [1.726, 0.815, 5.305], [3.159, 7.888, 10.476], [4.114, 5.325, 6.901], [0.811, 6.047, 8.594], [7.326, 1.817, 5.629], [8.183, 5.463, 11.534], [9.713, 9.84, 15.529], [4.449, 9.646, 12.167], [6.366, 7.549, 10.672], [1.43, 6.865, 7.342], [6.494, 1.224, 11.656], [1.761, 5.754, 6.191], [8.343, 3.126, 13.107], [0.648, 3.971, 10.217], [8.563, 4.352, 5.359], [5.251, 6.564, 10.059], [5.712, 1.647, 7.743], [5.638, 8.901, 11.314], [5.797, 2.002, 6.172], [9.782, 5.702, 11.62], [2.737, 7.598, 7.972], [9.898, 2.016, 5.663], [8.436, 3.135, 21.688], [9.91, 10.134, 23.072], [4.695, 8.688, 16.239], [9.911, 3.134, 23.072], [2.072, 8.384, 21.969], [6.394, 6.355, 17.302], [0.705, 4.882, 23.44], [3.185, 6.634, 21.685], [1.931, 6.616, 17.563], [5.906, 6.636, 21.491], [8.764, 1.385, 23.501], [3.513, 4.884, 23.499], [8.434, 6.637, 21.688], [2.513, 3.105, 18.109], [7.961, 3.069, 19.154], [3.192, 4.947, 18.153], [0.705, 8.385, 23.443], [4.144, 8.793, 13.467], [5.905, 10.134, 21.491], [6.544, 1.358, 16.796], [5.948, 2.615, 15.246], [0.685, 6.775, 19.405], [0.659, 3.133, 21.484], [5.954, 1.384, 23.448], [3.188, 3.134, 21.684], [8.765, 8.386, 23.501], [4.659, 3.133, 23.075], [1.642, 8.453, 19.797], [7.323, 1.385, 21.976], [3.512, 1.385, 23.498], [8.224, 4.486, 16.193], [4.736, 8.058, 19.108], [7.324, 4.885, 21.974], [8.966, 2.566, 14.472], [4.528, 9.626, 18.067], [8.079, 10.076, 19.288], [0.656, 10.133, 21.485], [7.391, 4.909, 19.817], [0.657, 6.635, 21.486], [8.766, 4.887, 23.5], [6.125, 6.601, 19.384], [7.321, 8.386, 21.978], [2.074, 4.882, 21.969], [2.529, 10.137, 17.728], [2.591, 1.528, 16.873], [0.85, 10.325, 19.215], [9.858, 1.381, 19.753], [4.656, 10.134, 23.075], [7.378, 8.305, 19.872], [1.352, 2.369, 15.353], [1.601, 4.962, 19.708], [9.973, 2.83, 16.285], [2.073, 1.385, 21.968], [9.91, 6.635, 23.072], [4.609, 5.303, 19.336], [5.954, 4.884, 23.445], [0.656, 1.5, 17.581], [4.657, 6.633, 23.075], [5.909, 3.133, 21.49], [6.164, 4.474, 16.29], [4.595, 1.154, 17.453], [8.425, 1.739, 17.298], [3.512, 8.384, 23.497], [7.228, 1.357, 19.857], [0.705, 1.385, 23.44], [2.034, 1.343, 19.909], [3.767, 3.489, 13.797], [6.61, 10.042, 17.826], [0.779, 2.846, 19.372], [3.184, 10.134, 21.685], [8.433, 10.135, 21.688], [5.953, 8.384, 23.45], [9.749, 9.386, 18.582], [5.594, 5.919, 14.746], [10.186, 6.956, 15.448], [9.724, 3.756, 18.354], [9.431, 5.564, 16.962], [3.474, 9.402, 15.006], [0.447, 4.697, 16.298], [1.906, 3.056, 13.765], [8.363, 9.465, 14.607], [9.589, 6.64, 18.357], [4.071, 5.335, 13.908], [5.943, 7.375, 15.833], [4.007, 6.143, 12.326], [7.153, 0.194, 14.989], [2.438, 5.89, 14.69], [7.571, 7.976, 15.19], [8.903, 9.277, 12.809], [4.163, 4.616, 16.509], [1.938, 8.456, 15.415], [3.562, 0.746, 15.026], [4.702, 1.916, 14.088], [6.404, 3.186, 17.824], [1.379, 6.781, 15.776]]}, "run_times": ["melt and quench of 2 cells with the learned potential PET-MAD, 64 runs (167 atoms): 2,276 to 6,122 s each on 4 vCPUs (AMD EPYC, Intel Xeon).", "r²SCAN relaxation, 128 runs (167 atoms): 87 to 890 s each on 16 vCPUs (AMD EPYC, Intel Xeon).", "HSE06 single point, 4 runs (167 atoms): 673 to 1,024 s each on 16 vCPUs (AMD EPYC, Intel Xeon)."]}